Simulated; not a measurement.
{"formula": "NiPd3Cu4", "space_group": "P4/mmm", "property": "relaxed structure and formation energy", "method": {"name": "r²SCAN", "program": "dft", "known_error": "On magnetic metals in our tests, it missed measured formation enthalpies by 0.08 eV per atom and volumes by 2% on average. Its competing phases and elements may have used any of our builds. Put on one zero, their energies agreed within 0.13 meV per atom in nine of ten, but about one magnetic run in fifty ended in another state."}, "notes": ["A learned potential took the relaxation's first steps, and DFT finished it. No distortion of lower symmetry was looked for, except any that an order of spins or orbitals brings, so the crystal may be unstable against one.", "The hull is built from a list of measured and predicted phases of these elements, in the same method. Most of those were relaxed by a learned potential and then loosely by DFT, which in a few left the potential's cell as it was.", "In our tests the cohesive energies of 22 transition metals missed by 0.4 eV per atom on average, and a compound carries its elements' errors in proportion.", "The states at the Fermi level are averaged over about 0.1 eV.", "A label such as Pd1 counts that element's sites, in the structure's order.", "The formation energy is relative to ferromagnetic fcc Ni, fcc Pd (ferromagnetic in r²SCAN, unlike the real metal; the moments lower that metal by about 10 meV per Pd atom) and fcc Cu.", "Our list of phases has no other structure of this formula, so none was compared.", "r²SCAN can give a metal moments that are too large, or that the real one lacks, and can choose the wrong order."], "caution": "Some of these results are doubtful; see the notes after them.", "structure": {"cell": {"a": 2.938, "c": 11.748}, "sites": [["Ni", "1a", 0, 0, 0], ["Pd", "1b", 0, 0, 0.5], ["Pd", "2g", 0, 0, 0.2392], ["Cu", "2h", 0.5, 0.5, 0.1093], ["Cu", "2h", 0.5, 0.5, 0.3702]], "relaxed_in": "r²SCAN", "before_relaxation": {"source": "a calculated one from the Alexandria database", "space_group": "P4/mmm", "cell": {"a": 2.977, "c": 11.887}, "sites": [["Ni", "1a", 0, 0, 0], ["Pd", "1b", 0, 0, 0.5], ["Pd", "2g", 0, 0, 0.2391], ["Cu", "2h", 0.5, 0.5, 0.1094], ["Cu", "2h", 0.5, 0.5, 0.3699]]}}, "values": {"formation_energy_eV_per_atom": -0.062, "energy_above_hull_meV_per_atom": 44, "cohesive_energy_eV_per_atom": 4.13, "band_gap_eV": 0.0, "states_at_fermi_level_per_eV_per_atom": 0.51, "unenhanced_sommerfeld_coefficient_mJ_per_K2_per_mol_of_atoms": 1.2, "density_g_per_cm3": 10.35, "volume_Å3_per_atom": 12.68, "magnetic_order": "ferromagnetic", "kind_of_order_is_decided_in_this_method": false, "net_moment_μB_per_formula_unit": 0.67, "dimensions_of_bonding": 3, "is_polar": false, "nearest_neighbours_Å": {"Ni–Cu": 2.44, "Pd–Cu": 2.58}, "neighbours": {"Ni": "8 Cu at 2.44 Å and 2 Pd at 2.81 Å", "Pd1": "8 Cu at 2.58 Å and 6 Pd (4 at 2.94 and 2 at 3.06 Å)", "Pd2": "8 Cu at 2.58 Å, 1 Ni at 2.81 Å and 5 Pd (4 at 2.94 and 1 at 3.06 Å)", "Cu1": "4 Ni at 2.44 Å, 5 Cu (1 at 2.57 and 4 at 2.94 Å) and 4 Pd at 2.58 Å", "Cu2": "8 Pd at 2.58 Å and 4 Cu at 2.94 Å"}, "shortest_distances_of_other_pairs_Å": {"Ni–Ni": 2.94}, "lowest_mixture_of_other_formulas": [{"formula": "Pd3Cu4", "space_group": "R-3", "share_of_atoms": 0.875, "formation_energy_eV_per_atom": -0.121, "structure_is_from": "Alexandria"}, {"formula": "Ni", "share_of_atoms": 0.125}], "energy_above_that_mixture_meV_per_atom": 44}, "notes_on_the_results": {"notes": ["The magnetic order is undecided, since the lowest states are too close to rank with confidence."]}, "run_times": {"relaxation_and_ground_state": ["The learned potential PET-OMat, first guess at the structure, which DFT may not use (8 atoms): 6 s on 4 vCPUs (Intel Xeon).", "r²SCAN single point, 8 runs: from 12 s (8 atoms, 98 k-points, spin-polarised) to 43 s (16 atoms, 242 k-points, spin-polarised, light settings) on 4 vCPUs (AMD EPYC), summing to 3.4 min.", "r²SCAN single point, 9 runs (spin-polarised): from 14 s (16 atoms, 256 k-points, light settings) to 93 s (32 atoms, 128 k-points, light settings) on 16 vCPUs (AMD EPYC), summing to 6.2 min.", "r²SCAN relaxation (8 atoms, 392 k-points, spin-polarised, 5 steps): 16 s on 16 vCPUs (AMD EPYC).", "r²SCAN single point with band energies (8 atoms, 1,152 k-points, bands at 207 k-points, spin-polarised): 17 s on 16 vCPUs (AMD EPYC).", "Together these used 2.0 vCPU-hours."]}}